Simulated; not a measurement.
{"material": "amorphous SiO₂/largely crystalline HfO₂ with an oxide layer of 75% Lu and 25% Sr", "family": "dipole layers between amorphous silica and largely crystalline hafnia", "design": {"dopant": "Lu", "codopant": "Sr", "share": 25}, "added_cations_1e14_per_cm2": {"Lu": 5.44, "Sr": 1.81}, "method": "Learned potentials made this structure. NEP89 quenched the two films, and PET-MAD relaxed them, and then, with every mass set to 25 u, melted the middle of the stack at 5000 K, held it at 3200 K for 4.5 ps, cooled it to 1400 K in 9 ps and then to 100 K, and relaxed it. r²SCAN at 500 eV (PAW, Γ point, dipole correction) then relaxed it for up to 12 steps, towards 0.12 eV/Å. Atoms tagged 0 stayed where the potentials put them, and those tagged 2 moved as one body. The undoped stacks' and crystalline oxides' values were calculated beforehand in the DFT code, with the same PAW files. A threshold shift is the vacuum step of a blank, which is the same stack with a layer of HfO₂, less this stack's.", "check_against_measurements": "This method missed its check: for six elements, differences between mean shifts were 0.32 V off, where 0.25 was allowed and predicting no change gives 0.44. That supports a large change's direction, and not its size. The other quantities are unchecked. No measured shift was compared for Lu. Measured with Sr alone, in other stacks: the most negative of five caps of unknown dose (Kirsch et al., Applied Physics Letters, 2008), whose shifts were 0.25 to 0.6 V in size (Sivasubramani et al., VLSI Symposium 2007).", "limits": "There is no silicon channel, gate metal or fixed charge, and the layer was put at the interface by hand. The potentials have no explicit long-range electrostatics. PET-MAD's energies favour large dipoles more than r²SCAN's do, so it probably exaggerates differences between layers. The slab's free faces can set its gap. The melt's height is fixed by an assumed volume for each oxide, which the added thickness mostly repeats.", "note": "This is one small glass. Its step scatters from glass to glass by 0.6 to 1.2 V, depending on the layer, so only the mean of many is a prediction. A state's shares are as the DFT code divides it among the atoms, and another division would give other shares.", "zero_of_the_shifts": "The blank only adds HfO₂ to HfO₂, which should shift nothing, yet its vacuum step lies 0.26 ± 0.05 V from that of the stack with no layer, for an unknown cause. So the zero of these shifts is unsure by about that much, and those from the blank were mostly more negative than the measured ones.", "threshold_shift_of_all_cells_V": {"mean": -0.418, "standard_error": 0.079, "cells": 126, "mean_from_the_stack_with_no_layer": -0.154}, "r2SCAN": {"vacuum_step_hafnia_less_silica_eV": -0.385, "slab_gap_eV": 3.75, "highest_filled_state_shares": {"O": 0.9, "Si": 0.01, "Hf": 0.01, "Sr": 0.0, "Lu": 0.09}, "lowest_empty_state_shares": {"O": 0.46, "Si": 0.0, "Hf": 0.53, "Sr": 0.0, "Lu": 0.01}, "threshold_shift_V": -0.07, "largest_force_left_eV_per_angstrom": 0.35, "dopants": {"Lu": {"effective_coordination_number": 5.34, "oxygen_bond_angstrom": 2.222, "share_of_its_oxygens_on_Si": 0.59, "share_of_its_oxygens_on_Hf": 0.36}, "Sr": {"effective_coordination_number": 5.73, "oxygen_bond_angstrom": 2.555, "share_of_its_oxygens_on_Si": 1.0, "share_of_its_oxygens_on_Hf": 0.17}}, "Si_O_Si_bridges": 40, "oxygens_on_one_Si": 17, "O_O_bonds": 0}, "structure_from_the_learned_potentials": {"cell_angstrom": [10.5, 10.5, 29.0], "elements": "O O Si Si Si O O O Si O O Si O O Si O Si O Si Si O O O O O Si O Si O O O O Si O Si Si O O Si O O O O Si O O O O O O Si O O Si O O O O O O Si O Si O Si Si O O O Si Si O O O O O O O Hf O O Hf O Hf O Hf Hf O Hf O Hf Hf O O Hf O O O Hf O O O O O O Hf O O Hf O O Hf O O Hf O Hf O Hf O Hf Hf Hf O Hf O Hf O O O Hf O O O O O O O O O Hf O O Hf Sr Lu Lu O O Lu O Lu O Sr O O O Lu O O O O Lu", "tags": "1110001110011001101110100001111000000010001001111010111100111110101110002211112111212211122112112221222112211121111121111221221112121211221111121111111111111111111", "positions_angstrom": [[6.195, 0.929, 10.734], [0.037, 1.209, 9.347], [10.313, 8.268, 14.553], [5.177, 0.056, 6.793], [10.236, 8.836, 7.179], [8.065, 0.122, 8.492], [6.706, 3.736, 14.928], [1.608, 6.374, 9.613], [9.411, 10.402, 12.559], [1.141, 4.42, 7.573], [4.697, 5.555, 5.613], [5.365, 4.532, 14.573], [9.875, 3.283, 11.956], [2.021, 5.082, 5.208], [1.091, 3.98, 6.006], [2.654, 7.856, 11.549], [3.793, 10.355, 14.319], [6.965, 6.523, 6.756], [9.504, 10.465, 9.405], [4.633, 4.881, 9.326], [8.039, 0.506, 13.156], [5.476, 10.496, 8.356], [8.232, 6.884, 9.13], [4.266, 1.364, 6.394], [8.49, 2.088, 6.764], [3.159, 6.142, 5.738], [2.283, 10.496, 5.423], [4.972, 0.401, 9.854], [9.633, 6.515, 11.458], [1.64, 2.212, 10.904], [4.242, 6.293, 10.081], [9.384, 10.019, 6.383], [2.674, 8.983, 5.936], [4.204, 9.258, 6.514], [2.622, 1.268, 6.406], [8.585, 3.684, 6.42], [8.774, 4.814, 7.6], [2.877, 6.382, 7.326], [1.886, 1.091, 9.624], [6.706, 0.15, 6.187], [2.934, 7.616, 5.055], [1.292, 8.655, 6.768], [1.896, 10.122, 10.411], [8.154, 0.487, 6.914], [1.854, 2.555, 5.828], [7.378, 8.078, 11.314], [3.155, 4.331, 8.968], [5.213, 5.784, 15.563], [5.34, 4.009, 10.522], [9.471, 7.399, 6.986], [6.345, 4.545, 11.778], [7.084, 4.106, 5.829], [7.364, 5.438, 10.966], [0.656, 2.345, 12.213], [7.054, 3.204, 12.253], [2.869, 0.959, 15.136], [10.009, 3.853, 5.574], [5.543, 4.683, 7.976], [4.496, 9.564, 10.778], [0.653, 6.92, 14.255], [8.22, 6.844, 10.777], [5.262, 0.38, 13.917], [2.968, 9.417, 11.402], [2.164, 1.002, 7.966], [2.748, 6.413, 10.843], [2.068, 5.464, 8.389], [4.077, 3.548, 14.423], [3.659, 1.368, 9.897], [2.362, 5.251, 11.863], [8.352, 6.4, 7.619], [6.032, 5.204, 6.503], [10.206, 9.215, 8.76], [9.342, 3.322, 22.301], [1.836, 10.182, 21.682], [9.755, 1.689, 20.329], [7.728, 9.446, 20.3], [9.149, 7.69, 15.542], [0.12, 8.581, 19.642], [3.279, 8.582, 22.131], [6.922, 6.742, 18.86], [7.764, 4.356, 20.408], [1.473, 0.159, 16.558], [9.921, 8.666, 23.945], [5.915, 3.712, 21.056], [1.867, 1.587, 23.607], [3.048, 1.546, 21.944], [9.122, 1.678, 17.365], [4.854, 5.625, 21.122], [7.64, 4.545, 18.401], [4.096, 3.364, 22.097], [8.653, 1.403, 22.096], [0.508, 0.048, 20.047], [5.594, 4.08, 19.029], [6.777, 4.738, 22.841], [5.957, 10.401, 21.001], [9.709, 4.577, 14.431], [9.733, 7.016, 22.06], [7.179, 7.729, 23.872], [5.904, 6.602, 22.92], [2.727, 9.942, 17.905], [9.847, 10.157, 21.806], [1.472, 3.538, 21.807], [1.948, 8.634, 23.761], [6.792, 1.942, 21.466], [5.548, 9.151, 19.148], [0.593, 6.908, 23.521], [1.69, 6.798, 21.822], [3.584, 3.236, 17.233], [7.562, 8.72, 18.495], [8.114, 10.376, 17.532], [1.859, 5.013, 23.83], [5.167, 2.198, 18.07], [0.633, 9.37, 15.411], [0.164, 0.9, 12.752], [2.34, 3.023, 15.355], [1.885, 1.687, 20.167], [8.686, 5.226, 22.062], [7.23, 2.583, 17.827], [0.539, 3.409, 19.899], [5.269, 0.501, 16.958], [0.989, 6.859, 19.83], [2.99, 5.158, 22.122], [0.479, 3.37, 23.501], [1.866, 4.832, 16.035], [8.349, 8.525, 22.467], [9.863, 1.405, 23.789], [4.399, 9.1, 17.273], [10.288, 5.245, 20.366], [2.3, 4.738, 19.562], [7.346, 10.319, 22.465], [5.152, 7.161, 19.796], [9.883, 5.196, 23.842], [9.68, 3.522, 18.298], [5.363, 8.374, 21.683], [7.383, 6.866, 21.516], [8.547, 1.522, 15.526], [3.909, 6.749, 23.182], [4.274, 0.006, 22.369], [8.281, 5.592, 16.866], [0.135, 0.431, 18.093], [2.956, 5.283, 17.689], [3.141, 7.853, 20.254], [4.894, 1.425, 19.899], [0.655, 10.255, 23.395], [8.07, 2.497, 10.258], [7.011, 7.009, 15.449], [0.301, 5.398, 12.732], [3.011, 10.083, 12.887], [6.822, 8.681, 14.163], [8.388, 2.975, 13.966], [9.806, 8.981, 13.18], [6.945, 10.41, 15.447], [6.398, 8.53, 16.767], [3.725, 2.89, 12.048], [5.495, 5.168, 12.991], [1.575, 3.004, 13.396], [9.035, 10.335, 10.946], [6.477, 9.665, 12.283], [3.811, 9.104, 15.356], [1.226, 6.427, 17.893], [0.766, 2.059, 16.276], [4.132, 6.952, 18.002], [10.291, 5.784, 16.07]]}, "structure_after_r2SCAN": {"cell_angstrom": [10.5, 10.5, 29.0], "elements": "O O Si Si Si O O O Si O O Si O O Si O Si O Si Si O O O O O Si O Si O O O O Si O Si Si O O Si O O O O Si O O O O O O Si O O Si O O O O O O Si O Si O Si Si O O O Si Si O O O O O O O Hf O O Hf O Hf O Hf Hf O Hf O Hf Hf O O Hf O O O Hf O O O O O O Hf O O Hf O O Hf O O Hf O Hf O Hf O Hf Hf Hf O Hf O Hf O O O Hf O O O O O O O O O Hf O O Hf Sr Lu Lu O O Lu O Lu O Sr O O O Lu O O O O Lu", "tags": "1110001110011001101110100001111000000010001001111010111100111110101110002211112111212211122112112221222112211121111121111221221112121211221111121111111111111111111", "positions_angstrom": [[6.096, 0.992, 10.73], [0.05, 1.259, 9.172], [10.181, 8.291, 14.362], [5.177, 0.056, 6.793], [10.236, 8.836, 7.179], [8.065, 0.122, 8.492], [6.685, 4.509, 14.75], [1.577, 6.406, 9.571], [9.353, 10.456, 12.499], [1.141, 4.42, 7.573], [4.697, 5.555, 5.613], [5.082, 4.662, 14.518], [9.754, 3.272, 11.946], [2.021, 5.082, 5.208], [1.091, 3.98, 6.006], [2.604, 7.894, 11.512], [3.68, 10.406, 14.202], [6.965, 6.523, 6.756], [9.527, 10.524, 9.343], [4.616, 4.938, 9.295], [7.948, 0.432, 13.126], [5.476, 10.496, 8.356], [8.16, 6.756, 9.151], [4.266, 1.364, 6.394], [8.49, 2.088, 6.764], [3.159, 6.142, 5.738], [2.283, 10.496, 5.423], [4.906, 0.439, 9.826], [9.546, 6.453, 11.437], [1.536, 2.202, 10.881], [4.2, 6.356, 10.018], [9.384, 10.019, 6.383], [2.674, 8.983, 5.936], [4.204, 9.258, 6.514], [2.622, 1.268, 6.406], [8.585, 3.684, 6.42], [8.774, 4.814, 7.6], [2.877, 6.382, 7.326], [1.817, 1.121, 9.586], [6.706, 0.15, 6.187], [2.934, 7.616, 5.055], [1.292, 8.655, 6.768], [1.822, 10.129, 10.321], [8.154, 0.487, 6.914], [1.854, 2.555, 5.828], [7.626, 8.449, 11.072], [3.15, 4.339, 8.974], [4.675, 5.738, 15.65], [5.376, 4.106, 10.472], [9.471, 7.399, 6.986], [6.158, 4.75, 11.818], [7.084, 4.106, 5.829], [7.014, 5.961, 11.319], [0.562, 2.357, 12.194], [6.961, 3.443, 12.252], [2.724, 0.987, 15.0], [10.009, 3.853, 5.574], [5.543, 4.683, 7.976], [4.424, 9.574, 10.692], [0.597, 6.981, 14.14], [8.191, 6.99, 10.781], [5.16, 0.416, 13.817], [2.892, 9.455, 11.32], [2.164, 1.002, 7.966], [2.712, 6.464, 10.795], [2.068, 5.464, 8.389], [4.121, 3.371, 14.412], [3.596, 1.407, 9.879], [2.333, 5.283, 11.788], [8.352, 6.4, 7.619], [6.032, 5.204, 6.503], [10.206, 9.215, 8.76], [9.054, 3.422, 22.071], [1.548, 10.282, 21.452], [9.403, 1.745, 20.047], [7.478, 9.471, 20.129], [8.956, 7.687, 15.248], [-0.215, 8.658, 19.345], [2.991, 8.683, 21.901], [6.673, 6.778, 18.676], [7.513, 4.44, 20.203], [1.27, 0.215, 16.383], [9.633, 8.766, 23.716], [5.632, 3.817, 20.848], [1.579, 1.688, 23.377], [2.76, 1.646, 21.714], [8.862, 1.769, 17.258], [4.564, 5.733, 20.897], [7.411, 4.675, 18.236], [3.808, 3.464, 21.867], [8.366, 1.503, 21.866], [0.204, 0.173, 19.833], [5.334, 4.176, 18.825], [6.49, 4.838, 22.612], [5.68, 10.487, 20.787], [9.681, 4.635, 14.39], [9.445, 7.116, 21.83], [6.892, 7.829, 23.642], [5.616, 6.702, 22.69], [2.567, 10.032, 17.692], [9.559, 10.257, 21.576], [1.184, 3.638, 21.578], [1.66, 8.734, 23.531], [6.51, 2.039, 21.215], [5.366, 9.243, 18.946], [0.306, 7.009, 23.291], [1.402, 6.898, 21.592], [3.372, 3.281, 17.085], [7.441, 8.737, 18.327], [7.927, 10.426, 17.379], [1.572, 5.113, 23.6], [4.949, 2.251, 17.882], [0.393, 9.414, 15.278], [0.093, 0.947, 12.835], [2.216, 3.05, 15.252], [1.596, 1.784, 19.954], [8.399, 5.326, 21.832], [6.989, 2.698, 17.662], [0.393, 3.61, 19.61], [5.139, 0.572, 16.761], [0.816, 7.023, 19.551], [2.703, 5.259, 21.892], [0.191, 3.471, 23.272], [1.77, 4.914, 15.797], [8.062, 8.626, 22.237], [9.575, 1.506, 23.559], [4.241, 9.173, 17.105], [10.084, 5.404, 20.076], [2.091, 4.816, 19.257], [7.059, 10.419, 22.235], [4.948, 7.284, 19.612], [9.595, 5.296, 23.612], [9.471, 3.628, 18.071], [5.076, 8.474, 21.454], [7.079, 6.968, 21.279], [8.247, 1.711, 15.42], [3.621, 6.849, 22.952], [3.987, 0.107, 22.139], [8.206, 5.811, 16.836], [-0.072, 0.534, 17.876], [2.916, 5.404, 17.361], [2.836, 7.978, 20.027], [4.608, 1.494, 19.678], [0.367, 10.356, 23.165], [7.936, 2.494, 10.31], [6.846, 6.915, 15.33], [0.303, 5.391, 12.692], [2.905, 10.175, 12.764], [6.612, 8.567, 13.995], [8.257, 3.227, 13.947], [9.792, 8.986, 12.951], [6.821, 10.378, 15.307], [6.269, 8.554, 16.607], [3.664, 2.945, 11.969], [5.053, 5.187, 12.91], [1.51, 3.124, 13.281], [9.089, 10.62, 10.888], [6.371, 9.651, 12.204], [3.693, 9.12, 15.177], [1.158, 6.574, 17.634], [0.639, 2.134, 16.082], [3.956, 7.122, 17.837], [10.203, 5.911, 15.984]]}, "run_times": ["melt and quench of 2 cells with the learned potential PET-MAD, 64 runs (163 atoms): 2,035 to 5,457 s each on 4 vCPUs (AMD EPYC, Intel Xeon).", "r²SCAN relaxation, 127 runs (163 atoms): 138 to 1,285 s each on 16 vCPUs (AMD EPYC, Intel Xeon).", "HSE06 single point, 4 runs (163 atoms): 678 to 1,212 s each on 16 vCPUs (Intel Xeon)."]}